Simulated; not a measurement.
{"formula": "KPuO2(CO3)", "space_group": "P6_3/mmc", "property": "lattice thermal conductivity", "of": {"temperature_K": 600}, "method": {"name": "the phonons' Boltzmann equation with three-phonon, four-phonon and isotope scattering but none by spins, and wave-like tunnelling between branches, on forces from r²SCAN", "program": "The DFT code, phono3py 4.13 and FourPhonon 1.3, with our own scripts for the force constants", "known_error": "In our tests near 300 K, some in PBEsol, crystals that were too anharmonic for this method or had imaginary modes came out at 0.3 to 4 times the measured value."}, "notes": ["An element's sites are numbered in the order in which the structure lists them.", "Pu is taken as one isotope, and the defects that radioactive decay leaves in a real crystal, which lower its conductivity, are left out.", "Wavevectors q are in the reciprocal axes of the conventional cell.", "The vibrations are calculated without spin–orbit coupling, which can shift them with such heavy atoms.", "We haven't tested the vibrations of any compound of Np, Pu, Am or Cm against measurement.", "The remaining notes are on the crystal's structure and ground state.", "A partly filled 5f shell has several states in r²SCAN, and a calculation can end in one that is up to 0.1 eV per atom above the lowest, with another gap and another ranking of the magnetic orders.", "r²SCAN puts the filled 5f levels of plutonium too high and the empty ones too low, so the real gap may be much wider than r²SCAN's, as it was by 1.5 to 2 eV in our tests of three dioxides.", "With spin–orbit coupling a gap in r²SCAN is usually too narrow, so it needn't be nearer the real one than the gap without.", "r²SCAN can choose the wrong magnetic order, or give one to a crystal that really has none."], "caution": "Some of these results are doubtful; see the notes after them.", "values": {"conductivity_W_per_m_K": null}, "structure": {"cell": {"a": 5.093, "c": 9.94}, "sites": [["K", "2a", 0, 0, 0], ["Pu", "2c", "1/3", "2/3", 0.25], ["C", "2d", "1/3", "2/3", 0.75], ["O", "4f", "1/3", "2/3", 0.0692], ["O", "6h", 0.8122, 0.6244, 0.25]], "relaxed_in": "r²SCAN", "starting_structure": "a measured one from the Crystallography Open Database"}, "ground_state": {"method": "r²SCAN", "program": "dft", "energy_above_hull_meV_per_atom": 0, "magnetic_order": "antiferromagnetic"}, "notes_on_the_results": {"notes": ["The conductivity isn't settled, since the calculation gives its phonons a mean width of 10.0% of their frequencies, which is too wide for the method, whose limit is 8%. That width may be the method's error, since the crystal has stiff bonds, with phonons up to 1533 cm⁻¹, and where such bonds swing, as in a molecular ion, this method can overstate four-phonon scattering. Without four-phonon scattering, whose calculated rates are unsure once they are so high, the mean width would be 3.9%. The fitted force constants give no imaginary phonon.", "The solution itself came to 1.26 W/(m K), as a mean over directions. That and the figures below may be far off, and count as no values. In our tests, crystals that were too anharmonic mostly came out at 0.4 to 0.9 times their measured conductivities, but CuI at 4 times. The force constants were fitted to the forces in 26 randomly displaced supercells, with Born charges found by perturbation theory with PBEsol+U, on the crystal as relaxed in that, with a U of 4 eV on Pu.", "By direction, the solution came to 1.56 W/(m K) in the plane of a and b, and 0.65 along c.", "The forces are those of the antiferromagnetic state that was calculated, at 0 K. Its spins then have less symmetry than the crystal, so the fit averages the force constants over their domains, and misses the harmonic forces by 0.9%. Heat that the spins carry is left out, and so is their scattering of phonons. That scattering would lower the lattice's part, above all where the spins are disordered. In our test at 300 K, MnF₂, MnO and MnTe, and NiO and Fe₂O₃ with a U, came out at 0.7 to 1.4 times their measured conductivities, but Cr₂O₃ at 3.4 times.", "The heat capacity is 2.58 MJ/(m³ K). In displacements as large as classical thermal motion's, the cubic forces are 21% of the harmonic ones. The strongest bonds set that figure, which says little of a loosely held atom. Over all the modes, most of which carry little heat, the phonons' widths are on average 10.0% of their frequencies, and would be 3.9% without four-phonon scattering. Four-phonon collisions make 29% of the scattering of those that carry the heat.", "Half of the heat is carried by phonons below 60 cm⁻¹, and nine tenths below 279, in a spectrum that reaches 1533 and whose widest gap runs from 327 to 712. Half is carried by free paths of over 4.9 nm, in modes that hold 1.6% of the heat capacity. Half is carried by phonons that are faster than 2.3 km/s, and half by those that live longer than 2.2 ps. These medians follow whichever modes still carry the heat, so more scattering can raise them. Those figures are of the mean over directions. In the worst one, half of the heat is carried by modes that hold 1.1% of the heat capacity, and the carriers' velocities have a median component that way of 1.3 km/s, and their lifetimes a median of 1.3 ps. In the best, those are 0.85%, 1.9 km/s and 2.2 ps.", "By frequency, in steps of 100 cm⁻¹ from zero, the shares of the heat are 75, 7, 9, 1, 0, 0, 0, 1 and 6%. By branch, counted from the lowest at each wavevector, the first 6 carry 7, 14, 26, 6, 15 and 8%, and the other 42 together 25%.", "These are the 8 modes with the largest shares of the heat on this mesh of 405 wavevectors, each with its number of equivalent wavevectors, its frequency, speed and lifetime, and their joint share: branch 3 at q = (1/9, 0, 0), ×6, 41 cm⁻¹, 4.6 km/s, 6.8 ps, 8.1%; branch 3 at q = (1/9, 0, 1/5), ×12, 44 cm⁻¹, 4.0 km/s, 4.9 ps, 7.1%; branch 2 at q = (1/9, 0, 0), ×6, 23 cm⁻¹, 2.6 km/s, 10 ps, 3.9%; branch 5 at q = (1/9, 0, 2/5), ×12, 50 cm⁻¹, 3.6 km/s, 3.9 ps, 3.7%; branch 2 at q = (1/9, 0, 1/5), ×12, 26 cm⁻¹, 2.4 km/s, 5.6 ps, 3.0%; branch 5 at q = (1/9, 1/9, 1/5), ×12, 68 cm⁻¹, 3.6 km/s, 3.2 ps, 3.0%; branch 5 at q = (2/9, 0, 1/5), ×12, 77 cm⁻¹, 3.5 km/s, 2.2 ps, 1.9%; branch 6 at q = (1/9, 0, 2/5), ×12, 56 cm⁻¹, 3.0 km/s, 2.6 ps, 1.5%. The modes nearest Γ also stand for the longer waves that the mesh misses, so their shares, and those of the lowest frequencies, depend on the mesh. The four-phonon rates are sampled at random, so the lifetime and share of a mode that is scattered mostly that way can be far off.", "It would be 61% higher without four-phonon scattering, the same with one isotope of each element, and the same by relaxation times. The rise without four-phonon scattering is more than those collisions' share suggests, partly since it rests on modes with little other scattering, which are sampled coarsely. Tunnelling between modes gives 23% of it, or 0.29 W/(m K), which is left out of the shares of the heat above. Our own correction for the longest sound waves, which phono3py's mesh samples poorly, gives 9% of the conductivity. In grains of 100 nm, whose walls scatter every phonon, it is 1.17 W/(m K), or 93% as much. That includes 0.29 W/(m K) of tunnelling, which was calculated again with the walls' scattering added to the modes' widths. Of the heat in those grains, tunnelling aside, half is carried below 62 cm⁻¹ and nine tenths below 291, and the lowest three branches carry 43%. With tunnelling, the conductivity within such a grain is 1.44 W/(m K) along a, 1.44 along b and 0.62 along c. Tunnelling isn't calculated again for the mean values without four-phonon scattering and with one isotope of each element, but is held at 0.29 W/(m K).", "By the fitted force constants, the lowest optical mode at Γ is 48 cm⁻¹, moving the atoms mostly perpendicular to c, with 75% of its kinetic energy on Pu and 21% on O (14% on O2); and the lowest mode of the waves that double the cell, at A, is 32 cm⁻¹, moving the atoms mostly perpendicular to c, with 68% of its kinetic energy on Pu and 21% on O (13% on O2). Under 40 cm⁻¹ the fit can be off by tens of cm⁻¹, and can hide a weak instability. A mode can be low because its atoms are heavy, so these shares needn't show which atom is held most loosely.", "At 600 K its phonons are strongly damped. Heat then also shifts their frequencies, which is left out, and can change the value by a third or more. The widths and the four-phonon share may be too high, and the conductivity too low, since the crystal has stiff bonds, with phonons up to 1533 cm⁻¹, and where such bonds swing, as in a molecular ion, this method can overstate four-phonon scattering.", "A separate calculation of its harmonic spectrum, by frozen waves, found no imaginary mode at its own wavevectors.", "The remaining notes are on the crystal's structure and ground state.", "The ground state's moments on plutonium are the spins alone, without the orbital moments that spin–orbit coupling brings. The real moments on plutonium, and their order, may be quite different, or they may vanish."]}, "run_times": {"this_property": ["Drawing of randomly displaced supercells: 2 s on 4 vCPUs (AMD EPYC).", "r²SCAN single point, 29 runs (spin-polarised): from 1.9 min (96 atoms, 3 k-points) to 9.3 min (160 atoms, 4 k-points) on 16 vCPUs (AMD EPYC), summing to 2.5 h.", "r²SCAN single point, 3 runs (spin-polarised): from 17 min to 18 min (both of those: 160 atoms, 2 k-points) on 32 vCPUs, summing to 52 min.", "PBEsol+U single point, 2 runs (32 atoms, 24 k-points, spin-polarised): 23 to 26 s each on 4 vCPUs (AMD EPYC).", "PBEsol+U single point (32 atoms, 90 k-points, spin-polarised): 20 s on 16 vCPUs (AMD EPYC).", "PBEsol+U search for the lowest filling of the orbitals (32 atoms, 8 k-points, spin-polarised, light settings): 21 s on 4 vCPUs (AMD EPYC).", "PBEsol+U relaxation (32 atoms, 24 k-points, spin-polarised, 7 steps): 57 s on 16 vCPUs (AMD EPYC).", "PBEsol+U single point with band energies, 2 runs (32 atoms, 90 k-points, spin-polarised): 32 s (bands at 37 k-points) and 37 s (bands at 59 k-points) on 16 vCPUs (AMD EPYC).", "PBEsol+U DFPT permittivity and Born charges with their ground state (32 atoms, 24 k-points, spin-polarised): 5.2 min on 16 vCPUs (AMD EPYC).", "phono3py and FourPhonon, phonon Boltzmann transport with three-phonon scattering and randomly sampled four-phonon processes, after a fit of force constants to given forces (16 atoms, 405 three-phonon q-points): 1.9 min on 16 vCPUs (AMD EPYC).", "Together these used 71 vCPU-hours."]}}